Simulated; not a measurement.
{"formula": "KAl(BH4)4", "space_group": "Fddd", "property": "elastic stiffness", "method": {"name": "r²SCAN, from the stresses under strains of about 1% with the atoms relaxed, at 0 K", "program": "dft", "known_error": "In our tests of r²SCAN on semiconductors and insulators without moments, the bulk modulus was typically 6% from the measured one (167 crystals), and the shear modulus 4%, mostly too high (57)."}, "notes": ["The constants are the independent ones, in Voigt's notation, with x along a and y in the plane of a and b.", "The first three moduli are a polycrystal's, as Hill's means of Reuss's and Voigt's bounds, and they give the sound speeds and the Debye temperature. The hydrostatic bulk modulus is a single crystal's, in the limit of zero pressure. The minimum conductivity is Cahill's estimate of what vibrations alone would carry in the same solid fully disordered, at high temperature, and isn't the crystal's.", "An elastically stable crystal can still have unstable vibrations.", "The remaining notes are on the crystal's structure and ground state.", "The gap in r²SCAN is typically 20 to 30% too narrow, by our tests."], "caution": "Some of these results are doubtful; see the notes after them.", "values": {"bulk_modulus_GPa": 10.1, "shear_modulus_GPa": 4.5, "young_modulus_GPa": 11.6, "poisson_ratio": 0.31, "elastically_stable": true, "elastic_constants_GPa": {"C11": 20.1, "C12": 7.1, "C13": 8.2, "C22": 11.5, "C23": 9.3, "C33": 11.6, "C44": 6.9, "C55": 7.8, "C66": 7.2}, "density_g_per_cm3": 0.96, "hydrostatic_bulk_modulus_GPa": 9.9, "bulk_modulus_bounds_GPa": [9.9, 10.3], "shear_modulus_bounds_GPa": [3.3, 5.6], "universal_anisotropy_index": 3.6, "bulk_over_shear_modulus": 2.27, "young_moduli_along_x_y_z_GPa": [14.2, 4.0, 3.7], "linear_compressibilities_along_x_y_z_per_TPa": [18.8, 46.6, 35.6], "longitudinal_sound_speed_km_per_s": 4.08, "transverse_sound_speed_km_per_s": 2.15, "mean_sound_speed_km_per_s": 2.4, "debye_temperature_K": 334, "minimum_lattice_thermal_conductivity_W_per_m_K": 1.0}, "structure": {"origin_choice": 2, "cell": {"a": 9.733, "b": 12.135, "c": 14.653}, "sites": [["K", "8a", 0.125, 0.125, 0.125], ["Al", "8b", 0.125, 0.125, 0.625], ["B", "32h", 0.0233, 0.3074, 0.9774], ["H", "32h", 0.0149, 0.0469, 0.8049], ["H", "32h", 0.013, 0.3437, 0.7914], ["H", "32h", 0.0535, 0.0003, 0.6787], ["H", "32h", 0.1116, 0.279, 0.2909]], "relaxed_in": "r²SCAN", "starting_structure": "a calculated one from the Materials Project"}, "ground_state": {"method": "r²SCAN", "program": "dft", "energy_above_hull_meV_per_atom": 0, "magnetic_order": "none"}, "notes_on_the_results": {"notes": ["The crystal is so anisotropic that its polycrystal's shear modulus, and what follows from that, is only a rough guide."]}, "run_times": {"this_property": ["r²SCAN relaxation in a fixed cell for the elastic constants, 7 runs (44 atoms, 45 k-points): from 9 s (1 step) to 23 s (6 steps) on 16 vCPUs (AMD EPYC), summing to 1.9 min."]}}